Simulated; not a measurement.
{"property": "XPS core-level shifts at a defect", "host": "α-Al₂O₃", "formula": "Al2O3", "space_group": "R-3c", "defect": "Si on a site of Al next to Zr on a site of Al", "symbol": "Si_Al–Zr_Al(-2)", "charge": -2, "series": ["Core-level shifts of Si in α-Al₂O₃", "Core-level shifts of Zr in α-Al₂O₃", "Core-level shifts of the host's atoms around a guest on a site of Al next to Zr on a site of Al in α-Al₂O₃"], "method": "Every value is calculated by DFT, and not measured, in the plane-wave PAW program VASP 6.6.1. The cell has 190 sites, on a lattice from r²SCAN in our DFT code, with one mean-value k-point, a cutoff of 410 eV and the PAW files Al_GW, O, Si_GW and Zr_sv. The start is the lowest state of this charge in an earlier search of many sites, shapes and spins, in r²SCAN and HSE06. Its relaxation is in the meta-GGA r²SCAN, as a closed shell. That state's bonds, charges and core levels are used to choose at most three atoms, within 5.5 Å of the defect. On that structure, r²SCAN, the screened hybrid HSE06 and the GGA PBEsol give each one's binding energy as the difference of two total energies (ΔSCF), without and with a whole core hole. Its electron leaves the cell, the valence electrons relax, and the atoms and the other core electrons are held. The hole has no spin, and there is no spin–orbit coupling. Such an energy holds a constant of the PAW file, so only its shift is given, from a reference in the same supercell. Our own code aligns each cell with the perfect one by its far atoms' core levels, and takes out the potential of a charged defect's images, as Kumagai and Oba's point charges (Phys. Rev. B 89, 195205) in the crystal's calculated static permittivity. Bader charges are from critic2, with the smooth valence density summed in the whole density's basins, so they can differ from all-electron ones. The warm-ups start from neutral atoms' density, which in a charged cell draws a harmless warning from VASP's mixer (BRMIX).", "definitions": "A positive shift is to a higher binding energy. It's that between two peaks of one sample, with one Fermi level, in the limit of few defects. A defect that moves the Fermi level also moves all the peaks together, which isn't counted. A charged defect's own potential is counted, with no screening by free carriers or by a nearby defect of the other sign. The initial-state part is from the Kohn–Sham core level in the ground state, and the screening part is the rest, which is negative where the electrons screen the hole better than at the reference. The final state is the one that an SCF with a closed shell reached, and there are no satellites, widths or intensities. Few atoms lie beside a dilute defect, so a shift doesn't show that its peak could be seen. A small v is a vacancy.", "lab_check": "This method missed its lab check, whose mark was a mean miss of 25%. On 36 shifts of a host's atom with one or two known bonds changed, r²SCAN's mean miss was 0.63 eV, or 56% of the measured shifts' mean size (59% in HSE06 and 52% in PBEsol). Of the 34 that were measured at 0.3 eV or more, it gave 33 the right sign and 1 almost no shift, but it gave the smaller shift of Si–H in silicon the wrong sign. All are lines of O, C, Si, Ge or As, so no metal's line was checked, and none was measured at a lone defect in a bulk crystal. They are of the same bond at a surface, at an interface or in a film, where its strain, screening and charge differ. Our shift was too large in 13 of the 14 where our defect was charged (mostly O–H), and too small in 15 of the 22 where it was neutral. On 6 shifts between two forms of a guest, mostly in heavily doped or implanted samples, r²SCAN's mean miss was 2.55 eV (89%), with every sign right. Most of that miss is from two shifts in SiO₂ between forms of opposite charge, which it made about 2.5 times too large.", "known_error": "In our tests in r²SCAN, a cell about twice as large moved 35 shifts at 16 charged defects by a mean 0.02 eV (1.5% of their mean size) and at most 0.08, and 12 shifts at 6 neutral ones by a mean 0.04 eV (6%) and at most 0.15, at a deep defect in silicon. A cutoff of 600 eV with harder PAW files for the light elements moved 20 shifts by a mean 0.01 eV (0.7%). Like atoms' core levels in the perfect cells differ by up to 0.04 eV, and mostly by under 0.01, so a shift of under 0.1 eV means little. Searching 61 defects again, with three times the random moves, found a lower state at 7 of their 183 stable charges (4%).", "notes": ["In our tests on a few gas molecules, the frozen core of this PAW file for Si made Si 2p shifts about 10% larger than all-electron ΔSCF's in PySCF with bonds to F or Cl, and about 20% with bonds to O.", "In our tests on a few gas molecules, the frozen core of this PAW file for Al put two Al 2p shifts a mean 0.15 eV (12%) off all-electron ΔSCF's in PySCF."], "lines": [{"line": "Si 2p", "atom": "Si1", "which": "the defect's own Si", "neighbours_in_r²SCAN": "3 O at 1.93 Å and 1 Al at 2.37 Å", "Bader_charge_in_r²SCAN_e": 0.62, "against": "the line of Si_Al(+1) in the same crystal", "shift_eV": {"r²SCAN": -5.9, "HSE06": -5.74, "PBEsol": -5.42}, "agreement_between_methods": "The three methods agree on the sign. They span 0.48 eV, or 8% of their mean size.", "parts_in_r²SCAN_eV": {"initial_state": -5.26, "screening": -0.64}, "alignment_and_images_included_in_r²SCAN_eV": -0.86, "reference_sites_in_r²SCAN": [{"neighbours": "6 O at 1.76 to 1.87 Å", "Bader_charge_e": 3.21}]}, {"line": "Zr 3d", "atom": "Zr2", "which": "the defect's own Zr", "neighbours_in_r²SCAN": "6 O at 1.99 to 2.25 Å", "Bader_charge_in_r²SCAN_e": 2.38, "against": "the line of Zr_Al(+1) in the same crystal", "note": "With the hole the lowest empty level lies only 0.07 eV in PBEsol above the highest filled one, at this k-point, and the far atoms feel only part of the charge that they do of a hole in the perfect crystal (66% in r²SCAN, 67% in HSE06 and 68% in PBEsol). So some charge may have fallen towards that hole, or another final state may lie close by, and this shift is less sure.", "shift_eV": {"r²SCAN": -3.36, "HSE06": -3.44, "PBEsol": -3.17}, "agreement_between_methods": "The three methods agree on the sign. They span 0.27 eV, or 8% of their mean size.", "parts_in_r²SCAN_eV": {"initial_state": -2.91, "screening": -0.45}, "alignment_and_images_included_in_r²SCAN_eV": -0.95, "reference_sites_in_r²SCAN": [{"neighbours": "6 O at 1.98 to 2.15 Å", "Bader_charge_e": 2.63}]}, {"line": "Al 2p", "atom": "Al12", "which": "the Al whose bonds the defect changes most, or one of several such, which is on or near a site of its own, 2.4 Å from the nearest part of the defect", "neighbours_in_r²SCAN": "3 O at 1.79 Å", "Bader_charge_in_r²SCAN_e": 2.38, "against": "the line of Al in the perfect crystal", "shift_eV": {"r²SCAN": -1.7, "HSE06": -1.62, "PBEsol": -1.58}, "agreement_between_methods": "The three methods agree on the sign. They span 0.12 eV, or 7% of their mean size.", "parts_in_r²SCAN_eV": {"initial_state": -1.29, "screening": -0.41}, "alignment_and_images_included_in_r²SCAN_eV": -0.46, "reference_sites_in_r²SCAN": [{"neighbours": "6 O at 1.86 to 1.97 Å", "Bader_charge_e": 2.51}]}], "structure_in_r²SCAN": {"shape": "One Si lies 0.64 Å from a 6-fold site of Al, with 3 O at 1.93 Å and 1 Al at 2.37 Å. One Zr lies 0.57 Å from a 6-fold site of Al, with 6 O at 1.99 to 2.25 Å. Those two atoms are 2.72 Å apart. Of the host's other atoms, these have drawn apart: Al–O from 1.97 to 2.69 Å, Al–O from 1.97 to 2.69 Å and Al–O from 1.97 to 2.69 Å.", "largest_force_eV_per_Å": 0.03, "triplet_above_the_closed_shell_at_this_structure_and_k_point_eV": 2.53, "nearest_and_most_shifted_atoms": {"columns": "atom, x, y and z (Å from the defect's middle), Bader charge (e), and initial-state shift (eV; Al 2p, O 1s, Si 2p and Zr 3d) from its own site in the perfect crystal, or for one of the defect's own atoms from its reference", "rows": ["Si1 0.000 0.000 1.358 +0.62 -5.26", "Zr2 0.000 0.000 -1.358 +2.38 -2.91", "O3 -1.066 -1.601 1.537 -1.69 -0.73", "O4 1.919 -0.124 1.537 -1.69 -0.73", "O5 -0.852 1.725 1.538 -1.69 -0.74", "O6 0.953 -1.624 -0.700 -1.52 -1.42", "O7 0.931 1.638 -0.700 -1.52 -1.42", "O8 -1.883 -0.013 -0.700 -1.52 -1.42", "O9 1.762 0.150 -2.756 -1.62 -1.05", "O10 -0.750 -1.600 -2.756 -1.62 -1.05", "O11 -1.011 1.451 -2.756 -1.62 -1.05", "Al12 0.000 0.000 3.728 +2.38 -1.29", "Al13 2.499 1.444 -1.506 +2.50 -0.88", "Al14 0.001 -2.885 -1.506 +2.50 -0.88", "Al15 -2.500 1.442 -1.506 +2.50 -0.88", "O16 0.809 -1.597 3.745 -1.69 -0.34", "O17 -0.761 -1.313 5.945 -1.65 -1.30", "O18 1.519 -0.002 5.945 -1.65 -1.30", "O19 -0.757 1.317 5.945 -1.65 -1.30"]}, "references": {"Si_Al(+1)": "One Si lies on a 6-fold site of Al, with 6 O at 1.76 to 1.87 Å.", "Zr_Al(+1)": "One Zr lies on a 6-fold site of Al, with 6 O at 1.98 to 2.15 Å."}, "primitive_cell_Å": ["-4.7596 0.0000 0.0000", "2.3798 -4.1219 0.0000", "-2.3798 1.3740 4.3321"], "supercell_matrix": [[-2, -3, -1], [0, 2, -1], [3, 0, -1]], "nearest_image_Å": 12.7}, "run_times": ["r²SCAN relaxation in VASP, with core levels and a triplet's single point, 3 runs (190 atoms): 410 to 839 s each on 16 vCPUs (AMD EPYC, Intel Xeon).", "r²SCAN relaxation of the perfect cell in VASP, with core levels and Bader charges (190 atoms): 284 s on 16 vCPUs (AMD EPYC).", "r²SCAN single point in VASP, and its Bader charges in critic2, 4 runs (190 atoms): 164 to 268 s each on 16 vCPUs (AMD EPYC, Intel Xeon).", "r²SCAN single points without a core hole and with each, in VASP, from a semilocal warm-up, 5 runs (190 atoms): 301 to 938 s each on 16 vCPUs (AMD EPYC, Intel Xeon).", "HSE06 single point without a core hole, in VASP, from a semilocal warm-up, 4 runs (190 atoms): 919 to 1,253 s each on 16 vCPUs (AMD EPYC, Intel Xeon).", "HSE06 single point with a core hole, in VASP, from a semilocal warm-up, 7 runs (190 atoms): 904 to 1,721 s each on 16 vCPUs (AMD EPYC, Intel Xeon).", "PBEsol single points without a core hole and with each, in VASP, from a semilocal warm-up, 5 runs (190 atoms): 177 to 535 s each on 16 vCPUs (AMD EPYC, Intel Xeon).", "PBEsol single point without a core hole, in VASP, from a semilocal warm-up (190 atoms): 63 s on 16 vCPUs (Intel Xeon)."]}